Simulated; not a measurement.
{"formula": "MnNiSb", "space_group": "F-43m", "property": "relaxed structure and ground state", "method": {"name": "vdW-DF3-opt2", "program": "VASP 6.6.1", "in_general": "The crystal is relaxed with density functional theory in VASP, a plane-wave PAW code, using vdW-DF3-opt2, a nonlocal van der Waals functional, with spin. DFT starts from a learned potential's guess (PET-MAD or PET-OMat) where that lies near the starting structure, and from the starting structure too where the guess goes far. A few collinear magnetic orders are tried wherever a moment survives, and the relaxation keeps the starting symmetry unless such an order lowers it. All this is at 0 K, for perfectly ordered crystals, without zero-point energy, spin–orbit coupling or a Hubbard U. VASP gives the energies, forces and stresses, and our own optimiser moves the atoms and the cell, with the stress corrected for the finite cutoff.", "caveats": ["This functional's exchange is a GGA's, which makes a magnetic insulator's gap far too narrow, or closes it. In our test rev-vdW-DF2 gave NiCl₂ 1.0 eV, where HSE06 gave 4.2."]}, "notes": ["This functional's exchange is a GGA's, which makes a magnetic insulator's gap far too narrow, or closes it. In our test rev-vdW-DF2 gave NiCl₂ 1.0 eV, where HSE06 gave 4.2."], "values": {"volume_Å3_per_atom": 16.83, "density_g_per_cm3": 7.74, "formation_energy_eV_per_atom": -0.155, "band_gap_eV": 0.0, "magnetic_order": "ferromagnetic", "net_spin_moment_μB_per_formula_unit": 4.0, "largest_atomic_spin_moment_μB": 3.57}, "structure": {"cell": {"a": 5.867}, "sites": [["Mn", "4a", 0, 0, 0], ["Ni", "4c", 0.25, 0.25, 0.25], ["Sb", "4b", 0.5, 0.5, 0.5]], "relaxed_in": "vdW-DF3-opt2", "starting_structure": "a measured one from the Crystallography Open Database", "before_relaxation": {"space_group": "F-43m", "cell": {"a": 5.927}, "sites": [["Mn", "4a", 0, 0, 0], ["Ni", "4c", 0.25, 0.25, 0.25], ["Sb", "4b", 0.5, 0.5, 0.5]]}}, "measured": ["Measured at an unlisted temperature: a = 5.927 Å (Otto et al., Journal of Physics: Condensed Matter 1, 2341, 1989; COD 1538915). The relaxed volume is 3.0% smaller."], "notes_on_the_results": {"notes": ["Relaxed MnNiSb: space group F-43m, 3 atoms in the primitive cell, 16.83 Å³ per atom, 7.74 g/cm³", "Neighbours: Mn has 4 Ni at 2.54 Å and 6 Sb at 2.93 Å. Ni has 4 Mn at 2.54 Å and 4 Sb at 2.54 Å. Sb has 4 Ni at 2.54 Å and 6 Mn at 2.93 Å.", "Formation energy: −0.155 eV per atom, from antiferromagnetic fcc Mn (space group Fm-3m, not its usual form), ferromagnetic fcc Ni (space group Fm-3m) and rhombohedral Sb (space group R-3m).", "Magnetism: ferromagnetic, with a net moment of 4.00 μB per formula unit (μ₀M = 0.923 T). The moments within atomic spheres, whose radii are about 0.4 of each atom's shortest bond and so grow with it, are Mn 3.57, Ni 0.30, Sb −0.04 μB.", "This is the lowest state found from five collinear starts. On the structure relaxed from parallel spins, rougher runs with fewer k-points give the states these energies in meV per Mn, by the share of Mn–Mn pairs that are opposed: parallel, 0; 1/4 at 4.15 Å and half at 5.87 Å, +94; 2/3 at 4.15 Å and none at 5.87 Å, +186; 2/3 at 4.15 Å and 1/3 at 5.87 Å, +211. With each relaxed and with the full k-points, the best other state of short period lies 178 meV per Mn higher. An order that turns over less often, as with two layers up and two down, or unevenly, as with one spin in four, lies closer to parallel spins, at +94 meV per Mn in the rougher runs, but isn't counted as the best other state. The list leaves out further states, from +226 up.", "Band gap (vdW-DF3-opt2): none, so it is a metal. The density of states at the Fermi level, averaged over about 0.1 eV, is 0.24 per eV per atom. Its spin polarisation is 100%, in favour of the majority spin. It is a half-metal: the minority spin has a gap of 0.51 eV, with the Fermi level 0.26 eV above the gap's lower edge."]}, "run_times": {"this_calculation": ["VASP, vdW-DF3-opt2 single point, 7 runs (spin-polarised): from 25 s (3 atoms, 5×5×5 k-mesh, light settings) to 6.8 min (12 atoms, 128 k-points, light settings) on 16 vCPUs, summing to 17 min.", "The learned potential PET-OMat, finite-difference Hessian to precondition DFT's relaxation, 3 runs: from 8 s (3 atoms) to 10 s (6 atoms) on 4 vCPUs (Intel Xeon), summing to 27 s.", "VASP, vdW-DF3-opt2 relaxation, 3 runs (spin-polarised): from 2.2 min (3 atoms, 7×7×7 k-mesh, 3 steps) to 5.0 min (3 atoms, 13×13×13 k-mesh, 6 steps) on 16 vCPUs, summing to 12 min.", "VASP, vdW-DF3-opt2 single point with band energies (3 atoms, 13×13×13 k-mesh, bands at 141 k-points, spin-polarised): 1.7 min on 16 vCPUs (Intel Xeon).", "Together these used 8.3 vCPU-hours."]}}